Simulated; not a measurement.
{"formula": "MnMoO3(SeO3)·H2O", "space_group": "P-1", "property": "magnetic ground state among collinear orders", "method": {"name": "r²SCAN+U (U = 1.7 eV on Mn and 2.7 eV on Mo)", "program": "dft", "known_error": "On oxides and halides with a U in our tests, it told rightly whether a magnet has a net moment or is an antiferromagnet in 158 of 184, missed measured ordered moments by 0.3 μB on average, and gave an order to 10 of 11 that really have none. Its competing phases and elements may have used one too. Put on one zero, their energies agreed within 0.13 meV per atom in nine of ten, but about one magnetic run in fifty ended in another state."}, "notes": ["The moments are spins alone, and a site's is that within a sphere whose radius is about 0.4 of its atom's shortest bond.", "A label such as Mn1 counts that element's sites, in the structure's order.", "In our tests on oxides of divalent Mn or Ni, the gap in r²SCAN with a U was mostly too narrow, by up to 1.8 eV."], "caution": "Some of these results are doubtful; see the notes after them.", "structure": {"cell": {"a": 5.012, "b": 6.766, "c": 9.058, "alpha": 91.84, "beta": 96.97, "gamma": 110.09}, "sites": [["Mn", "1a", 0, 0, 0], ["Mn", "1h", 0.5, 0.5, 0.5], ["Mo", "2i", 0.2049, 0.9072, 0.6034], ["H", "2i", 0.398, 0.3775, 0.1343], ["H", "2i", 0.4563, 0.7262, 0.9838], ["Se", "2i", 0.1474, 0.6909, 0.2444], ["O", "2i", 0.1462, 0.9682, 0.7804], ["O", "2i", 0.1574, 0.1873, 0.5086], ["O", "2i", 0.223, 0.7866, 0.0816], ["O", "2i", 0.2637, 0.668, 0.6084], ["O", "2i", 0.3386, 0.5322, 0.276], ["O", "2i", 0.3662, 0.2705, 0.0527], ["O", "2i", 0.3723, 0.9116, 0.3756]], "relaxed_in": "r²SCAN+U (U = 1.7 eV on Mn and 2.7 eV on Mo)", "starting_structure": "a calculated one from the Materials Project"}, "values": {"magnetic_order": "ferrimagnetic", "kind_of_order_is_decided_in_this_method": true, "net_moment_μB_per_formula_unit": 0.0, "site_moments_μB": {"Mn1": 4.19, "Mn2": -4.21}, "list_of_orders": [{"order": "spins opposed in all of the Mn1–Mn1 pairs at 5.01 Å, all of the Mn1–Mn2 pairs at 5.35 Å and none at 6.01 Å", "energy_meV_per_magnetic_atom": -2.4}, {"order": "spins opposed in all of the Mn1–Mn1 pairs at 5.01 Å, none of the Mn1–Mn2 pairs at 5.35 Å and none at 6.01 Å", "energy_meV_per_magnetic_atom": -2.2}, {"order": "spins opposed in all of the Mn1–Mn1 pairs at 5.01 Å, half of the Mn1–Mn2 pairs at 5.35 Å and half at 6.01 Å", "energy_meV_per_magnetic_atom": -2.1}, {"order": "the ground state's order (spins opposed in none of the Mn1–Mn1 pairs at 5.01 Å, all of the Mn1–Mn2 pairs at 5.35 Å and all at 6.01 Å)", "energy_meV_per_magnetic_atom": -1.7}, {"order": "parallel spins", "energy_meV_per_magnetic_atom": 0}]}, "ground_state": {"method": "r²SCAN+U", "program": "dft", "energy_above_hull_meV_per_atom": 0}, "notes_on_the_results": {"notes": ["By their coarse meshes of k-points, the list's energies can be several meV off.", "Its opposed Mn moments are equal, as in an antiferromagnet, and it counts as ferrimagnetic only because no symmetry relates their sites. Spins are parallel out to 5.01 Å, and opposed in all of the Mn1–Mn2 pairs at 5.35 Å and in all at 6.01 Å.", "No state is clearly lower than this one, of those found from 12 collinear starts. The list's distances and energies, per Mn, are from rougher runs with fewer k-points, on the structure relaxed from parallel spins. With the full k-points, and relaxed only where that promised a gain, this state lies 1.7 meV per Mn below parallel spins. Relaxing this order promised next to no gain, so its structure is the one to which the parallel start relaxed. The list leaves out further states, from −2.1 up."]}}